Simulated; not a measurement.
{"formula": "Ba6SnNb4O18", "space_group": "R-3m", "property": "point defect", "of": {"defect": "Ni on Sn's site"}, "method": {"name": "r²SCAN supercell at one k-point, searched from several starting structures in PBEsol, corrected for its size, and set against HSE06's band edges", "program": "VASP 6.6.1, with our DFT code for the band edges and the permittivity, and pydefect 0.10.1 for the correction", "known_error": "Twenty-nine levels of Ti to Cu, nearly all in tetrahedral semiconductors, were 0.2 eV from measured ones on average, but both in gaps of over 3.5 eV were 0.8 too high; formation energies were 0.5 eV off for Schottky and Frenkel pairs, nearly all in halides, and a like calculation of neutral oxygen vacancies was 0.8 eV off."}, "notes": ["Charges from +2 to −4 were calculated, in a supercell of 87 atoms whose images lie 10.1 Å apart. There, at one mean-value k-point, away from Γ, VASP relaxed 34 defect structures with PBEsol, and then, with r²SCAN, the best at each charge that the defect held. A relaxation stops, often at its first step in the second functional, once it is predicted to gain under 4 meV more in the first or 8 meV in the second, and that gain is counted. One that runs out of steps may have up to 50 meV left. The size correction (after Kumagai and Oba) uses a static permittivity of 20 to 37 by axis.", "The band edges are HSE06's, by our DFT code, 4.8 eV apart. Aligned by the mean electrostatic potential, HSE06's valence-band top lies 0.74 eV below r²SCAN's, and its conduction-band bottom 0.31 eV above r²SCAN's, whose gap is 3.72 eV with the supercell's settings. These values leave out spin–orbit coupling, which narrows the ground state's gap by 0.02 eV. Unless it is said below, a deep level stays put while those edges move, so its depth changes by that edge's shift.", "Only the nearest neighbours are listed, so longer bonds may be left out.", "The remaining notes are on the crystal's structure and ground state.", "In a wide-gap oxide of Ti, V, Nb, Ta, Mo or W, the gap in r²SCAN is typically 0 to 15% below the measured edge of absorption, by our tests."], "caution": "Some of these results are doubtful; see the notes after them.", "values": {"stable_charges": null, "transition_levels": null, "formation_energy_with_fermi_level_at_valence_band_top_eV": null, "formation_energy_with_fermi_level_in_mid_gap_eV": null}, "structure": {"cell": {"a": 5.816, "c": 42.607}, "sites": [["Ba", "6c", 0, 0, 0.086], ["Ba", "6c", 0, 0, 0.1864], ["Ba", "6c", 0, 0, 0.3614], ["Sn", "3a", 0, 0, 0], ["Nb", "6c", 0, 0, 0.2762], ["Nb", "6c", 0, 0, 0.4492], ["O", "18h", 0.1635, 0.8365, 0.6944], ["O", "18h", 0.1636, 0.8364, 0.2521], ["O", "18h", 0.1634, 0.8366, 0.5313]], "relaxed_in": "r²SCAN", "starting_structure": "a calculated one from the Materials Cloud three-dimensional crystals database, as copied in the data set Massive Atomic Diversity"}, "ground_state": {"method": "r²SCAN", "program": "our DFT code", "energy_above_hull_meV_per_atom": 0, "magnetic_order": "none"}, "notes_on_the_results": {"notes": ["The defect's levels aren't settled, since at a charge of +1 and −4 a run didn't finish or didn't settle.", "The study goes on without counting those runs of the defect, so none of the numbers below is settled. As the Fermi level rises through the gap, the defect's charge goes from +2 to +1, then 0, then −2, then −3. (+2/+1) lies 0.82 eV above the valence-band top and 3.95 eV below the conduction-band bottom. (+1/0) lies 0.85 eV above the valence-band top and 3.92 eV below the conduction-band bottom. (0/−2) lies 1.38 eV above the valence-band top and 3.38 eV below the conduction-band bottom. It takes more than one electron at once, but there the charge −1 lies 0.10 eV higher, so near that a negative U isn't shown. (−2/−3) lies 4.31 eV above the valence-band top and 0.45 eV below the conduction-band bottom.", "At a charge of −2, with two unpaired electrons and 82% of the atoms' spin on one Ni, it has 6 O at 2.12 Å, where Sn had 6 O at 2.08 Å. At a charge of −3, with one unpaired electron and 62% of the atoms' spin on one Ni, it has 6 O at 2.13 to 2.17 Å, where Sn had 6 O at 2.08 Å. At a charge of 0, it has 6 O at 1.96 Å, where Sn had 6 O at 2.08 Å. At a charge of +1, with one unpaired electron and 50% of the atoms' spin on four O, it has 6 O at 1.93 to 1.96 Å, where Sn had 6 O at 2.08 Å. At a charge of +2, it has 6 O at 1.86 to 1.97 Å, where Sn had 6 O at 2.08 Å, and lies 0.3 Å off the site, and 2 O atoms have moved 0.7 Å towards the defect's site, and two O have formed a bond of 1.47 Å.", "Formation energy, not settled: −0.27 eV with the Fermi level in mid-gap (0.07 eV at the valence-band top and −5.49 eV at the conduction-band bottom), under the conditions of growth that favour the defect most, with chemical potentials, counted from the elements at 0 K, of −1.90 eV for Ni and −4.41 eV for Sn, in equilibrium with O₂ gas at 1000 K and 1 bar, solid Ba₅Nb₄O₁₅ from the Materials Project, solid Ba₂SnO₄ from the Materials Project and solid Ba₃NiNb₂O₉ from the Materials Project. Where the energy is below zero, the defect would form until it had moved the Fermi level.", "At a charge of 0 the defect can capture an electron from the conduction-band bottom, which frees 3.29 eV. Its luminescence isn't settled, since its levels aren't, so these numbers are only for information. The atoms then move, by 1.9 amu^½ Å in mass-weighted distance, and give 1.07 eV to phonons, so the emission peaks at 2.22 eV. Of that relaxation, 0.31 eV is the correction for the cell's size, mostly for the ions' polarisation beyond it. The motion and its forces are only those within the cell. By the forces that set off that motion, the phonons' mean energy is 66 meV, and so the Huang–Rhys factor is 16. That makes the band 0.63 eV wide at half its height in the cold, and 0.68 eV at 300 K. The two states' parabolas cross 1.2 eV up, which is the classical barrier to capture without light. Any error in HSE06's gap passes into these energies. This capture is at the level (0/−1), 1.48 eV above the valence-band top and 3.29 eV below the conduction-band bottom. That isn't among the levels above, since the state at a charge of −1 misses being stable by 0.10 eV where it comes nearest. In that state, with one unpaired electron and 72% of the atoms' spin on one Ni, it has 6 O at 1.97 to 2.14 Å, where Sn had 6 O at 2.08 Å.", "At a charge of +1 and −4 at least one starting structure didn't settle, or rearranged the whole cell, and is left out. Where Ni has a partly filled d or f shell, its levels are less sure, since r²SCAN misplaces such a shell."]}, "run_times": {"this_property": ["Our DFT code, r²SCAN single point (29 atoms, 32 k-points): 14 s on 4 vCPUs (AMD EPYC).", "Our DFT code, HSE06 single point with band energies (29 atoms, 16 k-points, bands at 5 k-points): 3.0 min on 16 vCPUs (AMD EPYC).", "Our DFT code, r²SCAN single point with band energies (29 atoms, 50 k-points, bands at 4 k-points): 18 s on 4 vCPUs (AMD EPYC).", "Our DFT code, r²SCAN DFPT Γ-point phonons, permittivity and Born charges with their ground state (29 atoms, 32 k-points, further k-points of its own for the field's response): 1.8 min on 16 vCPUs (AMD EPYC).", "pydefect, finite-size charge corrections, 40 runs: 2 to 4 s each on 4 vCPUs (AMD EPYC), summing to 1.8 min.", "Its runs, timed or not, include those on the perfect crystal, and any on an element, but not those behind its hull of competing phases."]}}